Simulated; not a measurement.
{"formula": "FeCoP2", "space_group": "Pmn2_1", "property": "electric field gradients and quadrupole couplings", "method": {"name": "r²SCAN", "program": "dft", "known_error": "In our tests on 74 crystals, 83 quadrupole couplings of various elements lay typically 10% from the measured ones, and within 25% four times in five, though small ones can be far off."}, "notes": ["The gradients are for atoms at rest. Vzz is the tensor's principal value of largest size. A coupling is the size of eQVzz/h, for the isotope's tabulated quadrupole moment Q (Stone, IAEA, INDC(NDS)-0833, 2021). A site's number counts its element's sites in the structure's order.", "The remaining notes are on the crystal's structure and ground state.", "r²SCAN puts the magnetic metals Cr, Fe and Co too low in energy beside many of their compounds, so one that has been made can seem unstable, most of all where that element is among its competing phases."], "caution": "Some of these results are doubtful; see the notes after them.", "values": {"sites": {"Fe": {"Vzz_1e21_V_per_m2": 1.7, "asymmetry": 0.89}, "Co": {"Vzz_1e21_V_per_m2": 1.25, "asymmetry": 0.72, "Vzz_axis": "along a", "isotope": "59Co", "quadrupole_coupling_size_MHz": 12.7, "highest_NQR_line_MHz": 2.57}, "P1": {"Vzz_1e21_V_per_m2": -3.68, "asymmetry": 0.7}, "P2": {"Vzz_1e21_V_per_m2": 5.87, "asymmetry": 0.99}}}, "structure": {"cell": {"a": 3.211, "b": 4.989, "c": 5.571}, "sites": [["Fe", "2a", 0, 0.2517, 0], ["Co", "2a", 0, 0.7517, 0.0959], ["P", "2a", 0, 0.0599, 0.3746], ["P", "2a", 0, 0.5609, 0.7194]], "relaxed_in": "r²SCAN", "starting_structure": "a calculated one from the Open Quantum Materials Database"}, "ground_state": {"method": "r²SCAN", "program": "dft", "energy_above_hull_meV_per_atom": 1, "magnetic_order": "none"}, "notes_on_the_results": {"notes": ["By Löwdin's projections, Co's d orbitals hold 8.00 electrons, and dxy + dx²−y² − (dxz + dyz)/2 − dz² is −0.07, with z along the axis of Vzz. These counts move charge from anions to cations, so they compare only between sites with like neighbours, and to about 0.03 electron. A positive imbalance makes Vzz more positive, but uneven p orbitals, which aren't counted, often outweigh it.", "At Fe, P1 and P2, a coarser mesh of k-points may change the gradient by up to a quarter, or by 0.04 × 10²¹ V/m² where it is small.", "Where the asymmetry is near 1, Vzz's sign and axis say little."]}, "run_times": {"this_property": ["r²SCAN single point with electric field gradients, 2 runs (8 atoms): 17 s (2,016 k-points) and 46 s (4,320 k-points) on 16 vCPUs (AMD EPYC).", "r²SCAN single point (8 atoms, 924 k-points): 44 s on 4 vCPUs (AMD EPYC).", "Together these used 20 vCPU-minutes."]}}